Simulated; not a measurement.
{"material": "amorphous Ge₃₄Sb₁₃S₃₀Te₂₃", "nominal_atomic_percent": {"Ge": 34.0, "S": 30.0, "Sb": 13.0, "Te": 23.0}, "how_its_cells_were_made": "A learned potential (a NEP) cooled 6 melts of about 100 atoms (starting temperature 1200 K) at 0.7 K/ps, under 0.3 GPa, and another, PET-MAD, annealed them. VASP, in r²SCAN+rVV10 without spin, then relaxed each glass's atoms and volume at 0 K. The melts were cooled under a load, which was chosen to bring six trial glasses near their measured densities. So fast a quench leaves more disorder than a real glass has, and the composition may really crystallise or unmix.", "cell": "Number 1 of 6. One cell's values scatter about the glass's.", "atoms_in_the_cell": {"Ge": 33, "S": 29, "Sb": 12, "Te": 22}, "structure": {"method": "A learned potential's quench, last relaxed in r²SCAN+rVV10 by our DFT code.", "cubic_cell_side_angstrom": 13.821, "positions_angstrom": {"Ge": [[1.35, 8.6, 12.3], [6.19, 11.64, 13.14], [6.31, 3.69, 4.18], [4.15, 3.4, 7.36], [6.41, 9.07, 9.96], [8.0, 3.42, 0.77], [11.84, 12.28, 8.39], [8.02, 13.77, 7.88], [3.73, 2.57, 12.41], [4.07, 3.96, 2.98], [2.68, 13.49, 5.91], [1.97, 4.33, 6.18], [9.02, 7.13, 7.04], [0.43, 2.0, 8.46], [5.99, 2.19, 13.54], [12.11, 0.85, 8.97], [7.75, 2.51, 10.87], [10.52, 13.24, 2.91], [3.6, 11.16, 6.35], [9.16, 9.85, 1.37], [6.96, 0.9, 3.59], [3.22, 13.14, 13.43], [4.91, 9.61, 2.31], [7.2, 5.84, 1.09], [11.21, 0.96, 4.89], [3.3, 1.61, 2.8], [7.74, 3.8, 7.47], [9.29, 10.25, 8.95], [10.13, 2.81, 10.29], [0.81, 1.02, 2.82], [7.96, 5.71, 9.76], [1.13, 11.36, 9.69], [11.62, 2.18, 0.73]], "S": [[1.17, 6.19, 7.25], [4.08, 11.55, 3.17], [4.02, 1.17, 4.95], [6.09, 12.86, 6.94], [0.84, 8.83, 9.97], [3.13, 0.55, 11.55], [5.89, 4.72, 6.29], [7.07, 4.48, 11.66], [8.62, 1.95, 2.33], [9.7, 10.85, 13.11], [0.85, 13.21, 4.59], [11.44, 1.14, 11.12], [10.03, 3.41, 13.45], [5.41, 8.39, 4.15], [2.03, 2.96, 0.13], [3.87, 11.1, 12.9], [7.31, 5.65, 3.43], [11.15, 13.79, 0.79], [9.78, 5.1, 6.03], [5.93, 8.66, 7.8], [10.9, 11.4, 10.24], [13.23, 9.95, 13.11], [0.22, 2.81, 6.38], [3.32, 10.93, 8.7], [13.7, 11.34, 7.68], [10.6, 2.25, 8.12], [7.27, 0.81, 12.22], [8.25, 7.93, 10.61], [4.16, 5.14, 8.96]], "Sb": [[6.27, 10.6, 6.04], [6.65, 9.14, 0.38], [11.02, 9.12, 12.1], [3.07, 8.38, 8.81], [12.57, 5.78, 6.92], [3.14, 7.35, 4.44], [0.13, 1.76, 12.85], [10.06, 5.81, 3.67], [12.94, 8.11, 1.08], [1.55, 11.0, 3.01], [11.67, 9.57, 5.25], [3.01, 4.83, 11.05]], "Te": [[10.63, 5.33, 10.25], [0.06, 6.27, 12.98], [11.41, 8.15, 8.05], [2.53, 8.34, 1.8], [0.39, 3.86, 10.35], [10.22, 7.33, 0.58], [9.09, 8.57, 4.59], [4.6, 5.23, 0.77], [8.08, 12.2, 3.1], [1.61, 9.53, 5.63], [12.83, 6.94, 4.28], [6.2, 1.87, 8.89], [11.89, 3.06, 3.25], [5.1, 0.21, 1.28], [4.48, 8.0, 11.3], [0.82, 13.05, 0.65], [2.45, 0.39, 8.45], [10.03, 11.85, 6.57], [1.56, 4.67, 3.53], [8.56, 1.56, 5.67], [6.98, 11.52, 10.43], [12.01, 10.95, 2.68]]}}, "density": {"method": "The volume that VASP's r²SCAN+rVV10 gave after the learned potential's quench.", "known_error": "It was about 4% under the measured density in 32 chalcogenide glasses and films.", "g_per_cm3": 4.78}, "thermal_conductivity": {"method": "Calculated by the harmonic theory of Allen and Feldman, in r²SCAN+rVV10 without spin, by our plane-wave PAW DFT code. That relaxed the cell's atoms again at its volume, to 0.003 eV/Å, and found its force constants by perturbation theory, at 300 eV and Γ. They were interpolated to 4×4×4 wavevectors, with the long-ranged forces of the Born charges. A mode's diffusivity sums its couplings to the others by the heat flux, and we gave that sum's delta function a Gaussian's standard deviation of 0.43 meV, which is four spacings of the lower half of the modes. The modes have Bose–Einstein statistics, and the structure is frozen at every temperature. Anharmonicity, the long free paths of sound waves, any electrons' heat and a film's interfaces are left out.", "known_error": "It usually reads low, and it failed its check on changes. For about 35 chalcogenide glasses and films at room temperature, it gave a median of about 0.75 of the measured value, and 0.6 to 1.15 for eight in ten. Most bulk selenides read about 0.7, as did Ge₂Sb₂Te₅, the best-measured film, while one laboratory's films and two Te-rich glasses mostly read high. It followed the changes among bulk Ge–Ga–Se glasses, but among like tellurides it did worse than assuming none. Other temperatures are unchecked, and many such glasses soften or crystallise below 600 K.", "at_300_k_w_per_m_k": 0.201, "along_x_y_and_z_at_300_k_w_per_m_k": [0.224, 0.192, 0.187], "by_temperature_w_per_m_k": {"100 K": 0.178, "150 K": 0.191, "200 K": 0.197, "250 K": 0.199, "300 K": 0.201, "400 K": 0.203, "500 K": 0.203, "600 K": 0.204}}, "dielectric_response": {"method": "Perturbation theory in r²SCAN+rVV10 by our DFT code, on one shifted k-point, with the ions' part from the harmonic modes at Γ. One soft mode can dominate that part in a cell.", "known_error": "These weren't checked against measurements, and defect levels in a quenched cell's gap can inflate them. In 99 chalcogenide cells the electronic constant was a median 6% above that of a method in VASP, and the static one 9%. In this cell, the program warned that the k-points may be too few for this response.", "electronic_dielectric_constant": 17.3, "static_dielectric_constant": 36.8, "mean_born_charges_e": {"Ge": 2.23, "S": -2.48, "Sb": 3.47, "Te": -1.96}}, "run_times": ["r²SCAN+rVV10 relaxation, perturbation theory with a field and Allen–Feldman sums in our DFT code (96 atoms): 488 s on 16 vCPUs (AMD EPYC)."]}